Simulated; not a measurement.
{"formula": "SrLuCuS3", "space_group": "Cmcm", "property": "Seebeck coefficient against doping and temperature", "of": {"carriers": "electrons"}, "method": {"name": "Boltzmann equation at a constant relaxation time, on HSE06's bands with spin–orbit coupling", "program": "The DFT code and BoltzTraP2 26.3.1", "known_error": "In our only tests with gaps over 1 eV in r²SCAN, on three oxides and TiCoSb, whose gaps reach 2.2 eV, it fell short of all 14 measured coefficients, typically by a third. Our tests had bands that were fitted to HSE06's levels at fewer k-points. Our checks add no k-points between the lines that a note describes, so a value can occasionally be off by several times what they show, above all where many bands cross near an edge, as in a supercell."}, "notes": ["Each mass is that of one parabolic band with as many electrons and the same conductivity or Seebeck coefficient.", "The values without an axis are for grains of all orientations side by side.", "While one sign of carrier conducts, the coefficient depends on how the relaxation time changes with energy, and not on its length. The second set of values has scattering in proportion to the density of states, which in doped crystals missed measurements by more, nearly always falling short, and sometimes had the wrong sign.", "The highest power factor is sought among the dopings of 10¹⁷ to 10²¹ per cm³ that give the coefficient the carriers' own sign, and leave the Fermi level within 0.5 eV of the gap.", "Doping only moves the Fermi level in the static crystal's bands, which is crude at 10²¹ per cm³. Phonon drag and polarons are left out, and whether the crystal can be so doped or so heated isn't calculated.", "The remaining notes are on the crystal's structure and ground state.", "r²SCAN puts Cu's and Ag's filled d levels too high, so such a compound's gap is typically 0.6 to 1.1 eV too narrow, and can close."], "caution": "Some of these results are doubtful; see the notes after them.", "values": {"net_doping_per_cm3": [1e+18, 1e+19, 1e+20, 1e+21], "seebeck_coefficient_microvolt_per_K": {"300 K": [-423, -231, -78, null], "600 K": [-514, -318, -139, null], "900 K": [-568, -371, -184, null]}, "seebeck_coefficient_with_scattering_by_density_of_states_microvolt_per_K": {"300 K": [-378, -189, -52, null], "600 K": [-466, -271, -101, null], "900 K": [-518, -321, -139, null]}, "seebeck_coefficient_by_axis_microvolt_per_K": {"a": {"300 K": [-423, -231, -79, null], "600 K": [-514, -318, -140, null], "900 K": [-569, -372, -186, null]}, "b": {"300 K": [-424, -232, -79, null], "600 K": [-514, -318, -139, null], "900 K": [-567, -369, -182, null]}, "c": {"300 K": [-421, -228, -77, null], "600 K": [-511, -315, -137, null], "900 K": [-564, -367, -181, null]}}, "conductivity_over_relaxation_time_1e18_per_ohm_m_s": {"300 K": [0.053, 0.53, 5.1, null], "600 K": [0.052, 0.52, 5.1, null], "900 K": [0.051, 0.51, 5.0, null]}, "conductivity_over_relaxation_time_by_axis_1e18_per_ohm_m_s": {"a": {"300 K": [0.087, 0.86, 8.5, null], "600 K": [0.085, 0.85, 8.4, null], "900 K": [0.084, 0.83, 8.2, null]}, "b": {"300 K": [0.04, 0.4, 4.0, null], "600 K": [0.04, 0.4, 3.9, null], "900 K": [0.039, 0.39, 3.8, null]}, "c": {"300 K": [0.032, 0.32, 3.0, null], "600 K": [0.03, 0.3, 2.9, null], "900 K": [0.029, 0.29, 2.8, null]}}, "fermi_level_above_the_conduction_band_bottom_eV": {"300 K": [-0.06, 0.01, 0.13, null], "600 K": [-0.18, -0.05, 0.11, null], "900 K": [-0.32, -0.13, 0.08, null]}, "conductivity_mass_in_electron_masses": {"300 K": [0.53, 0.53, 0.55, null], "600 K": [0.54, 0.55, 0.56, null], "900 K": [0.56, 0.56, 0.57, null]}, "seebeck_mass_in_electron_masses": {"300 K": [0.58, 0.58, 0.59, null], "600 K": [0.58, 0.59, 0.59, null], "900 K": [0.59, 0.59, 0.6, null]}, "highest_power_factor_over_relaxation_time_1e10_W_per_m_K2_s": {"300 K": 3.5, "600 K": 9.9, "900 K": 18}, "doping_at_that_power_factor_per_cm3": {"300 K": 4e+19, "600 K": 1e+20, "900 K": 2e+20}, "seebeck_coefficient_at_that_power_factor_microvolt_per_K": {"300 K": -132, "600 K": -130, "900 K": -131}, "gap_of_these_bands_eV": 2.26}, "structure": {"cell": {"a": 3.889, "b": 12.977, "c": 10.01}, "sites": [["Sr", "4c", 0, 0.2518, 0.25], ["Lu", "4a", 0, 0, 0], ["Cu", "4c", 0, 0.5283, 0.25], ["S", "4c", 0, 0.9256, 0.25], ["S", "8f", 0, 0.3653, 0.5648]], "relaxed_in": "r²SCAN", "starting_structure": "a measured one from the Crystallography Open Database"}, "ground_state": {"method": "r²SCAN", "program": "dft", "energy_above_hull_meV_per_atom": 0, "magnetic_order": "none"}, "notes_on_the_results": {"notes": ["HSE06's levels were calculated at every k-point. A rough fit to them, from r²SCAN's bands, served only to choose the first of those k-points.", "The bands have a gap of 2.26 eV, against a gap of 1.55 eV in r²SCAN with spin–orbit coupling.", "Within 0.3 eV of their bottom, the conduction bands have minima at the zone-boundary point k = (0, 1, 0) (one valley). Here k is in the reciprocal axes of the conventional cell. Valleys with a barrier of under 15 meV between them count as one. Where two bands cross, the interpolation can make the crossing look like a valley.", "The sums count the calculated bands' states within 1.2 eV of the band edges, with BoltzTraP2's limit on the Fermi function's argument (fd._FD_XMAX) set to 60. For the second set, our script finds the mean squared velocity at each energy in bins of 0.005 meV, on up to eight randomly shifted k-meshes.", "BoltzTraP2 interpolated the bands from 747 k-points that symmetry leaves distinct, and misses further points near the edges by about 1 meV. The crystal's lattice planes lie up to 10.0 Å apart, so each k-point near a band edge was put on a line of 16 across the zone, at right angles to those planes. As a check, the sums were repeated with lines of half as many, and with a Fourier series that is smoother from one line to the next, each time with other random shifts. That changes the given tables of Seebeck coefficients and conductivities by 1% or less, with a coefficient's size taken as at least 86 μV/K and at most 500.", "A null Seebeck coefficient at one doping is where the Fermi level would lie over 0.5 eV beyond the gap, which wasn't calculated.", "The remaining notes are on the crystal's structure and ground state.", "An estimate puts this formula's other structure higher. It rests on a stored DFT result in the DFT code's r²SCAN+rVV10, shifted by a fit to the scale of the DFT code's r²SCAN. Only the shift depends on a structure that a learned potential relaxed."]}, "run_times": {"this_property": ["r²SCAN+SOC single point with band energies, 5 runs (12 atoms, 48 k-points): from 11 s (bands at 9 k-points) to 45 s (bands at 96 k-points) on 16 vCPUs, summing to 2.2 min.", "Gaussian-process model of a hybrid's correction to the bands, 4 runs: 1 to 2 s each on 4 vCPUs (AMD EPYC), summing to 5 s.", "HSE06+SOC single point with band energies, 4 runs (12 atoms, 20 k-points, light settings): from 72 s to 2.1 min (both of those: bands at 12 k-points) on 16 vCPUs, summing to 6.1 min.", "HSE06+SOC single point with band energies, 10 runs (12 atoms, 20 k-points, light settings): from 13 min to 29 min (both of those: bands at 83 k-points) on 16 vCPUs (Intel Xeon), summing to 3.6 h.", "BoltzTraP2, band interpolation and Boltzmann transport, 3 runs (12 atoms, 9 bands): from 15 s (395 irreducible k-points) to 20 s (747 irreducible k-points) on 4 vCPUs (Intel Xeon), summing to 53 s.", "BoltzTraP2, band interpolation and search for valleys (12 atoms, 9 bands, 166 irreducible k-points): 3 s on 4 vCPUs (Intel Xeon).", "Together these used 59 vCPU-hours."]}}